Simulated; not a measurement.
{"material": "amorphous Sc₀.₆Ti₀.₄O₁.₇ on 4H-SiC", "family": "amorphous insulators on GaN and silicon carbide", "design": {"channel": "4H-SiC", "host": "Sc", "guest": "Ti", "share": 0.4, "nitrogen": 0}, "what": "one periodic stack of amorphous Sc₀.₆Ti₀.₄O₁.₇ and 4H-SiC(0001), with two interfaces", "formula": "Sc22Ti15C120H24O75Si120", "method": "Quenched from the melt with the learned potential PET-MAD, and partly relaxed in r²SCAN with the channel's inner planes held. The barriers use this stack's line-up, HSE06 edges for the channel, and dielectric-dependent PBE0 edges for the vibrating glass. The channel is two mirrored halves, whose backs are capped with hydrogen and face each other across a gap.", "check_against_measurements": {"summary": "Barriers for holes were compared with 18 photoemission values from three groups, mostly of simple oxides on GaN. A change of insulator within one group's values was 0.63 eV off, against 1.03 eV for predicting no change, but among the metal oxides alone it was hardly better than predicting no change. Barriers for electrons failed the same check (1.6 eV off, no better than no change), and oxynitrides, the interface's own dipole and the other properties are unchecked.", "properties": {"barrier for holes": {"bar": "missed, with an error in a change of 0.63 eV, where 0.5 was allowed and predicting no change gives 1.03", "least_change_taken_as_resolved": "0.65 eV"}}, "failed": {"barrier for electrons": "an error in a change of 1.63 eV, against a bar of 0.50 and 1.60 for predicting no change"}}, "known_limit": "Against 12 measured cases on GaN and SiC, ten of this method's conduction edges were within about 0.8 eV, as often high as low. MgO's was about 3 eV too low, and that of an oxide of Al and Ti 1.5 eV too high. So a change in the barrier for electrons between insulators was no better than predicting none.", "caveats": ["By our own rule, a cell is partly crystallised if its cations' strongest Bragg peak is over half a perfect crystal's. Glassy ones have 0.15 to 0.4 of it, and some lie between.", "The hybrid's gaps of these glasses can miss those of real films by about 2 eV either way. Silica's is 9.9 eV against a measured 8.9 (Afanas'ev and Stesmans, 2000), and MgO's barriers on GaN are 2.3 eV for holes and 0.1 for electrons, against a measured 1.2 and 2.8 (Supardan and colleagues, 2019)."], "quench_ps": 14.4, "partly_crystallised": false, "strongest_bragg_peak_of_the_cations": 0.416, "barriers_ev": {"electrons": -0.109, "holes": 2.203}, "r2scan_gap_at_one_k_point_ev": 1.756, "largest_force_left_ev_angstrom": 0.08, "structure_from_learned_potential": {"lattice_angstrom": [[9.228, 5.328, 0.0], [-9.228, 5.328, 0.0], [0.0, 0.0, 43.318]], "sites_fractional": [["Si", 1.0, 0.5008, 0.6332], ["Si", 0.1646, 0.8352, 0.6336], ["Si", 0.9976, 0.0027, 0.6326], ["Si", 0.171, 0.3381, 0.6318], ["Si", 0.3329, 0.67, 0.6342], ["Si", 0.3295, 0.1677, 0.632], ["Si", 0.4988, 0.5034, 0.6332], ["Si", 0.6682, 0.836, 0.6331], ["Si", 0.5, 0.0028, 0.6321], ["Si", 0.6676, 0.3372, 0.6326], ["Si", 0.8306, 0.6685, 0.6332], ["Si", 0.8382, 0.1733, 0.6328], ["C", 0.1662, 0.6691, 0.6191], ["C", 0.3317, 0.0007, 0.6181], ["C", 0.1644, 0.168, 0.6177], ["C", 0.3352, 0.5054, 0.618], ["C", 0.5004, 0.8353, 0.619], ["C", 0.4984, 0.3359, 0.6185], ["C", 0.6655, 0.6685, 0.6183], ["C", 0.8324, 0.0033, 0.6182], ["C", 0.6687, 0.1696, 0.6184], ["C", 0.8346, 0.5035, 0.6185], ["C", 0.9988, 0.8352, 0.6188], ["C", 0.003, 0.3375, 0.618], ["Si", 0.1665, 0.667, 0.5751], ["Si", 0.3327, 0.9998, 0.5746], ["Si", 0.1662, 0.1667, 0.5744], ["Si", 0.3339, 0.5014, 0.5746], ["Si", 0.5, 0.8334, 0.575], ["Si", 0.4996, 0.334, 0.5748], ["Si", 0.6662, 0.6668, 0.5747], ["Si", 0.8329, 0.0005, 0.5747], ["Si", 0.6671, 0.167, 0.5747], ["Si", 0.8337, 0.5007, 0.5748], ["Si", 0.9999, 0.8335, 0.5749], ["Si", 0.0004, 0.3341, 0.5745], ["C", 0.1667, 0.5, 0.5601], ["C", 0.3333, 0.8333, 0.5601], ["C", 0.1667, 1.0, 0.5601], ["C", 0.3333, 0.3333, 0.5601], ["C", 0.5, 0.6667, 0.5601], ["C", 0.5, 0.1667, 0.5601], ["C", 0.6667, 0.5, 0.5601], ["C", 0.8333, 0.8333, 0.5601], ["C", 0.6667, 1.0, 0.5601], ["C", 0.8333, 0.3333, 0.5601], ["C", 0.0, 0.6667, 0.5601], ["C", 0.0, 0.1667, 0.5601], ["Si", 0.1667, 0.5, 0.5164], ["Si", 0.3333, 0.8333, 0.5164], ["Si", 0.1667, 1.0, 0.5164], ["Si", 0.3333, 0.3333, 0.5164], ["Si", 0.5, 0.6667, 0.5164], ["Si", 0.5, 0.1667, 0.5164], ["Si", 0.6667, 0.5, 0.5164], ["Si", 0.8333, 0.8333, 0.5164], ["Si", 0.6667, 1.0, 0.5164], ["Si", 0.8333, 0.3333, 0.5164], ["Si", 0.0, 0.6667, 0.5164], ["Si", 0.0, 0.1667, 0.5164], ["C", 0.1667, 0.6667, 0.5018], ["C", 0.3333, 0.0, 0.5018], ["C", 0.1667, 0.1667, 0.5018], ["C", 0.3333, 0.5, 0.5018], ["C", 0.5, 0.8333, 0.5018], ["C", 0.5, 0.3333, 0.5018], ["C", 0.6667, 0.6667, 0.5018], ["C", 0.8333, 0.0, 0.5018], ["C", 0.6667, 0.1667, 0.5018], ["C", 0.8333, 0.5, 0.5018], ["C", 0.0, 0.8333, 0.5018], ["C", 0.0, 0.3333, 0.5018], ["Si", 0.1667, 0.6667, 0.4582], ["Si", 0.3333, 0.0, 0.4582], ["Si", 0.1667, 0.1667, 0.4582], ["Si", 0.3333, 0.5, 0.4582], ["Si", 0.5, 0.8333, 0.4582], ["Si", 0.5, 0.3333, 0.4582], ["Si", 0.6667, 0.6667, 0.4582], ["Si", 0.8333, 0.0, 0.4582], ["Si", 0.6667, 0.1667, 0.4582], ["Si", 0.8333, 0.5, 0.4582], ["Si", 0.0, 0.8333, 0.4582], ["Si", 0.0, 0.3333, 0.4582], ["C", 1.0, 0.5, 0.4438], ["C", 0.1667, 0.8333, 0.4438], ["C", 0.0, 0.0, 0.4438], ["C", 0.1667, 0.3333, 0.4438], ["C", 0.3333, 0.6667, 0.4438], ["C", 0.3333, 0.1667, 0.4438], ["C", 0.5, 0.5, 0.4438], ["C", 0.6667, 0.8333, 0.4438], ["C", 0.5, 1.0, 0.4438], ["C", 0.6667, 0.3333, 0.4438], ["C", 0.8333, 0.6667, 0.4438], ["C", 0.8333, 0.1667, 0.4438], ["Si", 1.0, 0.5, 0.4001], ["Si", 0.1667, 0.8333, 0.4001], ["Si", 0.0, 0.0, 0.4001], ["Si", 0.1667, 0.3333, 0.4001], ["Si", 0.3333, 0.6667, 0.4001], ["Si", 0.3333, 0.1667, 0.4001], ["Si", 0.5, 0.5, 0.4001], ["Si", 0.6667, 0.8333, 0.4001], ["Si", 0.5, 1.0, 0.4001], ["Si", 0.6667, 0.3333, 0.4001], ["Si", 0.8333, 0.6667, 0.4001], ["Si", 0.8333, 0.1667, 0.4001], ["C", 0.1667, 0.6667, 0.3856], ["C", 0.3333, 0.0, 0.3856], ["C", 0.1667, 0.1667, 0.3856], ["C", 0.3333, 0.5, 0.3856], ["C", 0.5, 0.8333, 0.3856], ["C", 0.5, 0.3333, 0.3856], ["C", 0.6667, 0.6667, 0.3856], ["C", 0.8333, 0.0, 0.3856], ["C", 0.6667, 0.1667, 0.3856], ["C", 0.8333, 0.5, 0.3856], ["C", 0.0, 0.8333, 0.3856], ["C", 0.0, 0.3333, 0.3856], ["H", 0.1667, 0.6667, 0.3609], ["H", 0.3333, 0.0, 0.3609], ["H", 0.1667, 0.1667, 0.3609], ["H", 0.3333, 0.5, 0.3609], ["H", 0.5, 0.8333, 0.3609], ["H", 0.5, 0.3333, 0.3609], ["H", 0.6667, 0.6667, 0.3609], ["H", 0.8333, 0.0, 0.3609], ["H", 0.6667, 0.1667, 0.3609], ["H", 0.8333, 0.5, 0.3609], ["H", 0.0, 0.8333, 0.3609], ["H", 0.0, 0.3333, 0.3609], ["Si", 0.0008, 0.5037, 0.0012], ["Si", 0.1656, 0.8351, 0.9995], ["Si", 0.0054, 0.0069, 0.0002], ["Si", 0.1664, 0.3376, 0.9994], ["Si", 0.3349, 0.6696, 0.9972], ["Si", 0.3355, 0.1709, 0.0015], ["Si", 0.5005, 0.5026, 0.9995], ["Si", 0.6729, 0.8362, 0.9989], ["Si", 0.5, 0.0026, 0.9988], ["Si", 0.6697, 0.3372, 0.0004], ["Si", 0.8364, 0.6685, 0.0008], ["Si", 0.8345, 0.1673, 0.9992], ["C", 0.1696, 0.6698, 0.014], ["C", 0.3334, 0.0013, 0.0144], ["C", 0.1695, 0.1727, 0.0148], ["C", 0.334, 0.5037, 0.0135], ["C", 0.5029, 0.8356, 0.0124], ["C", 0.5023, 0.3375, 0.0148], ["C", 0.6682, 0.6681, 0.0141], ["C", 0.8361, 0.0026, 0.0143], ["C", 0.6674, 0.1674, 0.0138], ["C", 0.835, 0.5026, 0.0154], ["C", 0.0015, 0.8372, 0.0144], ["C", 0.9994, 0.335, 0.0143], ["Si", 0.1677, 0.6674, 0.0578], ["Si", 0.3334, 0.9999, 0.058], ["Si", 0.1671, 0.1679, 0.0583], ["Si", 0.3333, 0.5009, 0.0576], ["Si", 0.5004, 0.8336, 0.0571], ["Si", 0.5004, 0.3343, 0.0582], ["Si", 0.6668, 0.6669, 0.0579], ["Si", 0.8336, 0.0004, 0.0579], ["Si", 0.6667, 0.1664, 0.0577], ["Si", 0.8336, 0.5003, 0.0585], ["Si", 0.0003, 0.8341, 0.058], ["Si", 0.9999, 0.3334, 0.058], ["C", 0.1667, 0.5, 0.0725], ["C", 0.3333, 0.8333, 0.0725], ["C", 0.1667, 1.0, 0.0725], ["C", 0.3333, 0.3333, 0.0725], ["C", 0.5, 0.6667, 0.0725], ["C", 0.5, 0.1667, 0.0725], ["C", 0.6667, 0.5, 0.0725], ["C", 0.8333, 0.8333, 0.0725], ["C", 0.6667, 1.0, 0.0725], ["C", 0.8333, 0.3333, 0.0725], ["C", 0.0, 0.6667, 0.0725], ["C", 0.0, 0.1667, 0.0725], ["Si", 0.1667, 0.5, 0.1162], ["Si", 0.3333, 0.8333, 0.1162], ["Si", 0.1667, 1.0, 0.1162], ["Si", 0.3333, 0.3333, 0.1162], ["Si", 0.5, 0.6667, 0.1162], ["Si", 0.5, 0.1667, 0.1162], ["Si", 0.6667, 0.5, 0.1162], ["Si", 0.8333, 0.8333, 0.1162], ["Si", 0.6667, 1.0, 0.1162], ["Si", 0.8333, 0.3333, 0.1162], ["Si", 0.0, 0.6667, 0.1162], ["Si", 0.0, 0.1667, 0.1162], ["C", 0.1667, 0.6667, 0.1308], ["C", 0.3333, 0.0, 0.1308], ["C", 0.1667, 0.1667, 0.1308], ["C", 0.3333, 0.5, 0.1308], ["C", 0.5, 0.8333, 0.1308], ["C", 0.5, 0.3333, 0.1308], ["C", 0.6667, 0.6667, 0.1308], ["C", 0.8333, 0.0, 0.1308], ["C", 0.6667, 0.1667, 0.1308], ["C", 0.8333, 0.5, 0.1308], ["C", 0.0, 0.8333, 0.1308], ["C", 0.0, 0.3333, 0.1308], ["Si", 0.1667, 0.6667, 0.1744], ["Si", 0.3333, 0.0, 0.1744], ["Si", 0.1667, 0.1667, 0.1744], ["Si", 0.3333, 0.5, 0.1744], ["Si", 0.5, 0.8333, 0.1744], ["Si", 0.5, 0.3333, 0.1744], ["Si", 0.6667, 0.6667, 0.1744], ["Si", 0.8333, 0.0, 0.1744], ["Si", 0.6667, 0.1667, 0.1744], ["Si", 0.8333, 0.5, 0.1744], ["Si", 0.0, 0.8333, 0.1744], ["Si", 0.0, 0.3333, 0.1744], ["C", 1.0, 0.5, 0.1888], ["C", 0.1667, 0.8333, 0.1888], ["C", 0.0, 0.0, 0.1888], ["C", 0.1667, 0.3333, 0.1888], ["C", 0.3333, 0.6667, 0.1888], ["C", 0.3333, 0.1667, 0.1888], ["C", 0.5, 0.5, 0.1888], ["C", 0.6667, 0.8333, 0.1888], ["C", 0.5, 1.0, 0.1888], ["C", 0.6667, 0.3333, 0.1888], ["C", 0.8333, 0.6667, 0.1888], ["C", 0.8333, 0.1667, 0.1888], ["Si", 1.0, 0.5, 0.2325], ["Si", 0.1667, 0.8333, 0.2325], ["Si", 0.0, 0.0, 0.2325], ["Si", 0.1667, 0.3333, 0.2325], ["Si", 0.3333, 0.6667, 0.2325], ["Si", 0.3333, 0.1667, 0.2325], ["Si", 0.5, 0.5, 0.2325], ["Si", 0.6667, 0.8333, 0.2325], ["Si", 0.5, 1.0, 0.2325], ["Si", 0.6667, 0.3333, 0.2325], ["Si", 0.8333, 0.6667, 0.2325], ["Si", 0.8333, 0.1667, 0.2325], ["C", 0.1667, 0.6667, 0.2471], ["C", 0.3333, 0.0, 0.2471], ["C", 0.1667, 0.1667, 0.2471], ["C", 0.3333, 0.5, 0.2471], ["C", 0.5, 0.8333, 0.2471], ["C", 0.5, 0.3333, 0.2471], ["C", 0.6667, 0.6667, 0.2471], ["C", 0.8333, 0.0, 0.2471], ["C", 0.6667, 0.1667, 0.2471], ["C", 0.8333, 0.5, 0.2471], ["C", 0.0, 0.8333, 0.2471], ["C", 0.0, 0.3333, 0.2471], ["H", 0.1667, 0.6667, 0.2718], ["H", 0.3333, 0.0, 0.2718], ["H", 0.1667, 0.1667, 0.2718], ["H", 0.3333, 0.5, 0.2718], ["H", 0.5, 0.8333, 0.2718], ["H", 0.5, 0.3333, 0.2718], ["H", 0.6667, 0.6667, 0.2718], ["H", 0.8333, 0.0, 0.2718], ["H", 0.6667, 0.1667, 0.2718], ["H", 0.8333, 0.5, 0.2718], ["H", 0.0, 0.8333, 0.2718], ["H", 0.0, 0.3333, 0.2718], ["O", 0.3321, 0.6767, 0.672], ["Ti", 0.1034, 0.5688, 0.8762], ["O", 0.8596, 0.1863, 0.6707], ["Ti", 0.1444, 0.2511, 0.7536], ["O", 0.6792, 0.9807, 0.7815], ["Sc", 0.1404, 0.0115, 0.7026], ["O", 0.0823, 0.4126, 0.844], ["O", 0.7682, 0.2927, 0.7825], ["O", 0.8428, 0.1633, 0.9612], ["O", 0.3342, 0.6742, 0.9588], ["O", 0.1499, 0.8452, 0.7876], ["O", 0.5915, 0.243, 0.7338], ["Ti", 0.588, 0.2464, 0.8172], ["O", 0.7187, 0.5888, 0.7266], ["O", 0.3208, 0.1596, 0.6697], ["O", 0.5171, 0.9348, 0.7325], ["Ti", 0.4426, 0.8973, 0.8563], ["Ti", 0.6461, 0.6685, 0.7001], ["O", 0.8643, 0.1616, 0.8274], ["O", 0.3229, 0.0331, 0.7218], ["O", 0.1582, 0.8288, 0.9616], ["O", 0.4443, 0.5786, 0.84], ["O", 0.021, 0.026, 0.9625], ["O", 0.497, 0.096, 0.7847], ["O", 0.9549, 0.5768, 0.8564], ["Ti", 0.7828, 0.9707, 0.8175], ["O", 0.1262, 0.7112, 0.9078], ["O", 0.3575, 0.726, 0.7836], ["Sc", 0.1015, 0.0165, 0.816], ["O", 0.848, 0.6162, 0.7828], ["O", 0.4969, 0.5153, 0.6719], ["O", 0.1777, 0.7095, 0.7277], ["O", 0.9921, 0.005, 0.6703], ["O", 0.3208, 0.3178, 0.727], ["Ti", 0.6406, 0.0999, 0.7553], ["Sc", 0.3802, 0.2091, 0.8723], ["O", 0.5042, 0.584, 0.9022], ["O", 0.4991, 0.5112, 0.9613], ["O", 0.8203, 0.6671, 0.6711], ["Ti", 0.511, 0.5041, 0.8062], ["O", 0.7288, 0.8368, 0.7284], ["Sc", 0.8573, 0.003, 0.9309], ["Ti", 0.9575, 0.6166, 0.9319], ["O", 0.0747, 0.5612, 0.7954], ["O", 0.2088, 0.1489, 0.7772], ["O", 0.9954, 0.4948, 0.6714], ["O", 0.7371, 0.8303, 0.9002], ["Ti", 0.3113, 0.4524, 0.7021], ["O", 0.2683, 0.2634, 0.9093], ["Sc", 0.7352, 0.4411, 0.7552], ["Ti", 0.9316, 0.3397, 0.8072], ["Sc", 0.3441, 0.8395, 0.7], ["O", 0.8126, 0.1763, 0.727], ["O", 0.7234, 0.6558, 0.8525], ["Ti", 0.9459, 0.3495, 0.7054], ["O", 0.9941, 0.5061, 0.9631], ["O", 0.0255, 0.9794, 0.9077], ["O", 0.6819, 0.8377, 0.6712], ["Sc", 0.031, 0.2014, 0.8631], ["O", 0.4583, 0.0793, 0.8461], ["O", 0.3388, 0.1745, 0.9636], ["O", 0.4672, 0.6245, 0.7211], ["O", 0.8403, 0.6629, 0.9628], ["Sc", 0.9844, 0.3404, 0.9331], ["O", 0.131, 0.4037, 0.7228], ["O", 0.1656, 0.4733, 0.9044], ["O", 0.0389, 0.2971, 0.7817], ["O", 0.2673, 0.7092, 0.8513], ["O", 0.3166, 0.0443, 0.9115], ["Sc", 0.5151, 0.1933, 0.9369], ["O", 0.6628, 0.3323, 0.6698], ["Sc", 0.5426, 0.7773, 0.758], ["O", 0.5711, 0.3061, 0.8982], ["O", 0.6955, 0.8373, 0.961], ["Sc", 0.8402, 0.0198, 0.7006], ["Sc", 0.7375, 0.4568, 0.8729], ["O", 0.0316, 0.1061, 0.7272], ["Sc", 0.3954, 0.1754, 0.7582], ["O", 0.9962, 0.8289, 0.7249], ["Sc", 0.9921, 0.685, 0.8167], ["Sc", 0.2648, 0.5537, 0.8168], ["Ti", 0.1902, 0.0911, 0.9302], ["Sc", 0.6743, 0.6642, 0.9345], ["O", 0.9296, 0.1769, 0.9032], ["O", 0.9049, 0.45, 0.9075], ["O", 0.4908, 0.0047, 0.6702], ["Ti", 0.5943, 0.7009, 0.8683], ["O", 0.1609, 0.347, 0.9614], ["O", 0.756, 0.3305, 0.8385], ["O", 0.9051, 0.9333, 0.7923], ["O", 0.624, 0.6778, 0.7854], ["O", 0.4865, 0.0046, 0.9605], ["O", 0.1588, 0.833, 0.6723], ["Sc", 0.918, 0.825, 0.8763], ["Sc", 0.3244, 0.4683, 0.9294], ["O", 0.551, 0.3646, 0.7841], ["O", 0.6029, 0.8715, 0.8443], ["Sc", 0.3192, 0.8368, 0.9336], ["O", 0.0645, 0.8567, 0.8441], ["O", 0.6681, 0.3368, 0.9631], ["Ti", 0.1938, 0.7218, 0.7694], ["O", 0.3405, 0.4487, 0.7892], ["O", 0.5264, 0.3602, 0.8403], ["O", 0.2009, 0.18, 0.847], ["O", 0.9126, 0.9832, 0.8494], ["Sc", 0.4991, 0.1784, 0.6923], ["O", 0.8994, 0.4666, 0.7259], ["Sc", 0.9752, 0.6605, 0.701], ["O", 0.4544, 0.8889, 0.8956], ["O", 0.1927, 0.3501, 0.6691], ["O", 0.8241, 0.6364, 0.9065], ["Sc", 0.8436, 0.7764, 0.7588]]}, "structure_after_r2scan": {"lattice_angstrom": [[9.228, 5.328, 0.0], [-9.228, 5.328, 0.0], [0.0, 0.0, 43.318]], "sites_fractional": [["Si", 0.9988, 0.4966, 0.6331], ["Si", 0.1629, 0.8309, 0.6333], ["Si", 0.9966, 0.9989, 0.6324], ["Si", 0.1697, 0.3346, 0.6318], ["Si", 0.3321, 0.6669, 0.634], ["Si", 0.3279, 0.1636, 0.632], ["Si", 0.4973, 0.499, 0.6329], ["Si", 0.6667, 0.8318, 0.6331], ["Si", 0.4988, 0.9992, 0.6321], ["Si", 0.6661, 0.3333, 0.6328], ["Si", 0.829, 0.6647, 0.633], ["Si", 0.8368, 0.1691, 0.6328], ["C", 0.1647, 0.6654, 0.6191], ["C", 0.3304, 0.9973, 0.6181], ["C", 0.1636, 0.1651, 0.6178], ["C", 0.334, 0.5022, 0.6181], ["C", 0.4999, 0.8327, 0.619], ["C", 0.4973, 0.3322, 0.6186], ["C", 0.6642, 0.6649, 0.6183], ["C", 0.8312, 0.9997, 0.6184], ["C", 0.6676, 0.1664, 0.6186], ["C", 0.8333, 0.4999, 0.6187], ["C", 0.9975, 0.8319, 0.6188], ["C", 0.0017, 0.3337, 0.6181], ["Si", 0.1662, 0.6663, 0.575], ["Si", 0.3324, 0.9991, 0.5746], ["Si", 0.166, 0.1663, 0.5744], ["Si", 0.3337, 0.5008, 0.5746], ["Si", 0.5, 0.833, 0.575], ["Si", 0.4994, 0.3333, 0.5748], ["Si", 0.666, 0.6661, 0.5747], ["Si", 0.8327, 0.9999, 0.5747], ["Si", 0.667, 0.1664, 0.5748], ["Si", 0.8335, 0.5001, 0.5749], ["Si", 0.9997, 0.8329, 0.5748], ["Si", 0.0003, 0.3335, 0.5745], ["C", 0.1667, 0.5, 0.5601], ["C", 0.3333, 0.8333, 0.5601], ["C", 0.1667, 1.0, 0.5601], ["C", 0.3333, 0.3333, 0.5601], ["C", 0.5, 0.6667, 0.5601], ["C", 0.5, 0.1667, 0.5601], ["C", 0.6667, 0.5, 0.5601], ["C", 0.8333, 0.8333, 0.5601], ["C", 0.6667, 1.0, 0.5601], ["C", 0.8333, 0.3333, 0.5601], ["C", 0.0, 0.6667, 0.5601], ["C", 0.0, 0.1667, 0.5601], ["Si", 0.1667, 0.5, 0.5164], ["Si", 0.3333, 0.8333, 0.5164], ["Si", 0.1667, 1.0, 0.5164], ["Si", 0.3333, 0.3333, 0.5164], ["Si", 0.5, 0.6667, 0.5164], ["Si", 0.5, 0.1667, 0.5164], ["Si", 0.6667, 0.5, 0.5164], ["Si", 0.8333, 0.8333, 0.5164], ["Si", 0.6667, 1.0, 0.5164], ["Si", 0.8333, 0.3333, 0.5164], ["Si", 0.0, 0.6667, 0.5164], ["Si", 0.0, 0.1667, 0.5164], ["C", 0.1667, 0.6667, 0.5018], ["C", 0.3333, 0.0, 0.5018], ["C", 0.1667, 0.1667, 0.5018], ["C", 0.3333, 0.5, 0.5018], ["C", 0.5, 0.8333, 0.5018], ["C", 0.5, 0.3333, 0.5018], ["C", 0.6667, 0.6667, 0.5018], ["C", 0.8333, 0.0, 0.5018], ["C", 0.6667, 0.1667, 0.5018], ["C", 0.8333, 0.5, 0.5018], ["C", 0.0, 0.8333, 0.5018], ["C", 0.0, 0.3333, 0.5018], ["Si", 0.1667, 0.6667, 0.4582], ["Si", 0.3333, 0.0, 0.4582], ["Si", 0.1667, 0.1667, 0.4582], ["Si", 0.3333, 0.5, 0.4582], ["Si", 0.5, 0.8333, 0.4582], ["Si", 0.5, 0.3333, 0.4582], ["Si", 0.6667, 0.6667, 0.4582], ["Si", 0.8333, 0.0, 0.4582], ["Si", 0.6667, 0.1667, 0.4582], ["Si", 0.8333, 0.5, 0.4582], ["Si", 0.0, 0.8333, 0.4582], ["Si", 0.0, 0.3333, 0.4582], ["C", 1.0, 0.5, 0.4438], ["C", 0.1667, 0.8333, 0.4438], ["C", 0.0, 0.0, 0.4438], ["C", 0.1667, 0.3333, 0.4438], ["C", 0.3333, 0.6667, 0.4438], ["C", 0.3333, 0.1667, 0.4438], ["C", 0.5, 0.5, 0.4438], ["C", 0.6667, 0.8333, 0.4438], ["C", 0.5, 1.0, 0.4438], ["C", 0.6667, 0.3333, 0.4438], ["C", 0.8333, 0.6667, 0.4438], ["C", 0.8333, 0.1667, 0.4438], ["Si", 1.0, 0.5, 0.4001], ["Si", 0.1667, 0.8333, 0.4001], ["Si", 0.0, 0.0, 0.4001], ["Si", 0.1667, 0.3333, 0.4001], ["Si", 0.3333, 0.6667, 0.4001], ["Si", 0.3333, 0.1667, 0.4001], ["Si", 0.5, 0.5, 0.4001], ["Si", 0.6667, 0.8333, 0.4001], ["Si", 0.5, 1.0, 0.4001], ["Si", 0.6667, 0.3333, 0.4001], ["Si", 0.8333, 0.6667, 0.4001], ["Si", 0.8333, 0.1667, 0.4001], ["C", 0.1667, 0.6667, 0.3856], ["C", 0.3333, 0.0, 0.3856], ["C", 0.1667, 0.1667, 0.3856], ["C", 0.3333, 0.5, 0.3856], ["C", 0.5, 0.8333, 0.3856], ["C", 0.5, 0.3333, 0.3856], ["C", 0.6667, 0.6667, 0.3856], ["C", 0.8333, 0.0, 0.3856], ["C", 0.6667, 0.1667, 0.3856], ["C", 0.8333, 0.5, 0.3856], ["C", 0.0, 0.8333, 0.3856], ["C", 0.0, 0.3333, 0.3856], ["H", 0.1667, 0.6667, 0.3609], ["H", 0.3333, 0.0, 0.3609], ["H", 0.1667, 0.1667, 0.3609], ["H", 0.3333, 0.5, 0.3609], ["H", 0.5, 0.8333, 0.3609], ["H", 0.5, 0.3333, 0.3609], ["H", 0.6667, 0.6667, 0.3609], ["H", 0.8333, 0.0, 0.3609], ["H", 0.6667, 0.1667, 0.3609], ["H", 0.8333, 0.5, 0.3609], ["H", 0.0, 0.8333, 0.3609], ["H", 0.0, 0.3333, 0.3609], ["Si", 0.9997, 0.5001, 0.0012], ["Si", 0.1661, 0.8351, 0.9996], ["Si", 0.0041, 0.0035, 0.0006], ["Si", 0.1658, 0.3346, 0.9998], ["Si", 0.3334, 0.6675, 0.9976], ["Si", 0.3347, 0.1677, 0.0016], ["Si", 0.4985, 0.4989, 0.9997], ["Si", 0.6716, 0.8322, 0.999], ["Si", 0.4993, 0.9992, 0.999], ["Si", 0.6685, 0.334, 0.0003], ["Si", 0.8357, 0.6651, 0.0004], ["Si", 0.8331, 0.1632, 0.9993], ["C", 0.1678, 0.668, 0.0138], ["C", 0.3338, 0.9996, 0.0146], ["C", 0.1689, 0.1697, 0.0148], ["C", 0.333, 0.5013, 0.0136], ["C", 0.5026, 0.8331, 0.0125], ["C", 0.5013, 0.3346, 0.0147], ["C", 0.6673, 0.6647, 0.0139], ["C", 0.8349, 0.9992, 0.0143], ["C", 0.667, 0.165, 0.0137], ["C", 0.8342, 0.4997, 0.0152], ["C", 0.0003, 0.8343, 0.0143], ["C", 0.9987, 0.3321, 0.0142], ["Si", 0.1672, 0.6671, 0.0577], ["Si", 0.3334, 0.9996, 0.0581], ["Si", 0.167, 0.1674, 0.0583], ["Si", 0.3331, 0.5004, 0.0576], ["Si", 0.5005, 0.8332, 0.0572], ["Si", 0.5002, 0.3338, 0.0581], ["Si", 0.6666, 0.6662, 0.0578], ["Si", 0.8333, 0.9996, 0.0579], ["Si", 0.6666, 0.1659, 0.0577], ["Si", 0.8333, 0.4998, 0.0584], ["Si", 1.0, 0.8334, 0.058], ["Si", 0.9995, 0.3328, 0.058], ["C", 0.1667, 0.5, 0.0725], ["C", 0.3333, 0.8333, 0.0725], ["C", 0.1667, 1.0, 0.0725], ["C", 0.3333, 0.3333, 0.0725], ["C", 0.5, 0.6667, 0.0725], ["C", 0.5, 0.1667, 0.0725], ["C", 0.6667, 0.5, 0.0725], ["C", 0.8333, 0.8333, 0.0725], ["C", 0.6667, 1.0, 0.0725], ["C", 0.8333, 0.3333, 0.0725], ["C", 0.0, 0.6667, 0.0725], ["C", 0.0, 0.1667, 0.0725], ["Si", 0.1667, 0.5, 0.1162], ["Si", 0.3333, 0.8333, 0.1162], ["Si", 0.1667, 1.0, 0.1162], ["Si", 0.3333, 0.3333, 0.1162], ["Si", 0.5, 0.6667, 0.1162], ["Si", 0.5, 0.1667, 0.1162], ["Si", 0.6667, 0.5, 0.1162], ["Si", 0.8333, 0.8333, 0.1162], ["Si", 0.6667, 1.0, 0.1162], ["Si", 0.8333, 0.3333, 0.1162], ["Si", 0.0, 0.6667, 0.1162], ["Si", 0.0, 0.1667, 0.1162], ["C", 0.1667, 0.6667, 0.1308], ["C", 0.3333, 0.0, 0.1308], ["C", 0.1667, 0.1667, 0.1308], ["C", 0.3333, 0.5, 0.1308], ["C", 0.5, 0.8333, 0.1308], ["C", 0.5, 0.3333, 0.1308], ["C", 0.6667, 0.6667, 0.1308], ["C", 0.8333, 0.0, 0.1308], ["C", 0.6667, 0.1667, 0.1308], ["C", 0.8333, 0.5, 0.1308], ["C", 0.0, 0.8333, 0.1308], ["C", 0.0, 0.3333, 0.1308], ["Si", 0.1667, 0.6667, 0.1744], ["Si", 0.3333, 0.0, 0.1744], ["Si", 0.1667, 0.1667, 0.1744], ["Si", 0.3333, 0.5, 0.1744], ["Si", 0.5, 0.8333, 0.1744], ["Si", 0.5, 0.3333, 0.1744], ["Si", 0.6667, 0.6667, 0.1744], ["Si", 0.8333, 0.0, 0.1744], ["Si", 0.6667, 0.1667, 0.1744], ["Si", 0.8333, 0.5, 0.1744], ["Si", 0.0, 0.8333, 0.1744], ["Si", 0.0, 0.3333, 0.1744], ["C", 1.0, 0.5, 0.1888], ["C", 0.1667, 0.8333, 0.1888], ["C", 0.0, 0.0, 0.1888], ["C", 0.1667, 0.3333, 0.1888], ["C", 0.3333, 0.6667, 0.1888], ["C", 0.3333, 0.1667, 0.1888], ["C", 0.5, 0.5, 0.1888], ["C", 0.6667, 0.8333, 0.1888], ["C", 0.5, 1.0, 0.1888], ["C", 0.6667, 0.3333, 0.1888], ["C", 0.8333, 0.6667, 0.1888], ["C", 0.8333, 0.1667, 0.1888], ["Si", 1.0, 0.5, 0.2325], ["Si", 0.1667, 0.8333, 0.2325], ["Si", 0.0, 0.0, 0.2325], ["Si", 0.1667, 0.3333, 0.2325], ["Si", 0.3333, 0.6667, 0.2325], ["Si", 0.3333, 0.1667, 0.2325], ["Si", 0.5, 0.5, 0.2325], ["Si", 0.6667, 0.8333, 0.2325], ["Si", 0.5, 1.0, 0.2325], ["Si", 0.6667, 0.3333, 0.2325], ["Si", 0.8333, 0.6667, 0.2325], ["Si", 0.8333, 0.1667, 0.2325], ["C", 0.1667, 0.6667, 0.2471], ["C", 0.3333, 0.0, 0.2471], ["C", 0.1667, 0.1667, 0.2471], ["C", 0.3333, 0.5, 0.2471], ["C", 0.5, 0.8333, 0.2471], ["C", 0.5, 0.3333, 0.2471], ["C", 0.6667, 0.6667, 0.2471], ["C", 0.8333, 0.0, 0.2471], ["C", 0.6667, 0.1667, 0.2471], ["C", 0.8333, 0.5, 0.2471], ["C", 0.0, 0.8333, 0.2471], ["C", 0.0, 0.3333, 0.2471], ["H", 0.1667, 0.6667, 0.2718], ["H", 0.3333, 0.0, 0.2718], ["H", 0.1667, 0.1667, 0.2718], ["H", 0.3333, 0.5, 0.2718], ["H", 0.5, 0.8333, 0.2718], ["H", 0.5, 0.3333, 0.2718], ["H", 0.6667, 0.6667, 0.2718], ["H", 0.8333, 0.0, 0.2718], ["H", 0.6667, 0.1667, 0.2718], ["H", 0.8333, 0.5, 0.2718], ["H", 0.0, 0.8333, 0.2718], ["H", 0.0, 0.3333, 0.2718], ["O", 0.3319, 0.6741, 0.6717], ["Ti", 0.094, 0.5476, 0.8768], ["O", 0.8577, 0.1777, 0.671], ["Ti", 0.1424, 0.2325, 0.754], ["O", 0.6748, 0.961, 0.7814], ["Sc", 0.1364, 0.9961, 0.7017], ["O", 0.0743, 0.3908, 0.8441], ["O", 0.7648, 0.2739, 0.7819], ["O", 0.8401, 0.1541, 0.9613], ["O", 0.3301, 0.6735, 0.9596], ["O", 0.1462, 0.8195, 0.7873], ["O", 0.5867, 0.2238, 0.7342], ["Ti", 0.5771, 0.223, 0.8174], ["O", 0.7149, 0.5723, 0.7262], ["O", 0.3178, 0.1526, 0.6698], ["O", 0.5142, 0.9184, 0.7326], ["Ti", 0.4321, 0.8736, 0.856], ["Ti", 0.6452, 0.6564, 0.6994], ["O", 0.8545, 0.1394, 0.8279], ["O", 0.3196, 0.0175, 0.721], ["O", 0.1642, 0.8406, 0.9615], ["O", 0.4365, 0.5568, 0.8395], ["O", 0.019, 0.0196, 0.9628], ["O", 0.4927, 0.0751, 0.785], ["O", 0.9455, 0.5549, 0.8564], ["Ti", 0.7737, 0.9483, 0.8177], ["O", 0.1153, 0.6916, 0.9085], ["O", 0.3491, 0.7005, 0.7829], ["Sc", 0.0924, 0.996, 0.8161], ["O", 0.8432, 0.5979, 0.7828], ["O", 0.4943, 0.506, 0.6717], ["O", 0.1738, 0.6942, 0.7268], ["O", 0.9897, 0.9967, 0.6703], ["O", 0.3181, 0.3016, 0.7272], ["Ti", 0.6407, 0.0832, 0.7549], ["Sc", 0.37, 0.1832, 0.8728], ["O", 0.4984, 0.5608, 0.9018], ["O", 0.4938, 0.5018, 0.9614], ["O", 0.8175, 0.6606, 0.6711], ["Ti", 0.5011, 0.4815, 0.8056], ["O", 0.7266, 0.8216, 0.7282], ["Sc", 0.8541, 0.9873, 0.9312], ["Ti", 0.9443, 0.5934, 0.9313], ["O", 0.0658, 0.5347, 0.7949], ["O", 0.203, 0.1258, 0.7773], ["O", 0.9942, 0.4866, 0.6715], ["O", 0.7295, 0.8115, 0.8999], ["Ti", 0.3081, 0.4371, 0.7026], ["O", 0.2573, 0.2346, 0.9099], ["Sc", 0.7298, 0.4233, 0.755], ["Ti", 0.9242, 0.316, 0.8068], ["Sc", 0.3413, 0.832, 0.6995], ["O", 0.8113, 0.1621, 0.7271], ["O", 0.7148, 0.634, 0.8524], ["Ti", 0.9463, 0.3377, 0.7051], ["O", 0.9919, 0.4966, 0.963], ["O", 0.0169, 0.9496, 0.9089], ["O", 0.6796, 0.829, 0.6713], ["Sc", 0.0224, 0.1808, 0.8629], ["O", 0.4468, 0.0556, 0.8467], ["O", 0.3374, 0.1682, 0.9635], ["O", 0.4646, 0.608, 0.7211], ["O", 0.8383, 0.6558, 0.9623], ["Sc", 0.9837, 0.3261, 0.9339], ["O", 0.1298, 0.3905, 0.7239], ["O", 0.1642, 0.4572, 0.9044], ["O", 0.0307, 0.2703, 0.7822], ["O", 0.2562, 0.687, 0.8508], ["O", 0.3155, 0.0243, 0.9118], ["Sc", 0.5121, 0.1831, 0.9377], ["O", 0.6604, 0.3265, 0.67], ["Sc", 0.5363, 0.7584, 0.7576], ["O", 0.5619, 0.2874, 0.8979], ["O", 0.6937, 0.8281, 0.9611], ["Sc", 0.8369, 0.0066, 0.7001], ["Sc", 0.7231, 0.4365, 0.8719], ["O", 0.0284, 0.0895, 0.7274], ["Sc", 0.3897, 0.1511, 0.7585], ["O", 0.9933, 0.8134, 0.7249], ["Sc", 0.9888, 0.6631, 0.8165], ["Sc", 0.2561, 0.5311, 0.8168], ["Ti", 0.1825, 0.0611, 0.9314], ["Sc", 0.6682, 0.6502, 0.9347], ["O", 0.9314, 0.1614, 0.9038], ["O", 0.9007, 0.4298, 0.9075], ["O", 0.4887, 0.0002, 0.6702], ["Ti", 0.5861, 0.6793, 0.8683], ["O", 0.1596, 0.3403, 0.9617], ["O", 0.7451, 0.308, 0.8381], ["O", 0.8964, 0.9113, 0.7925], ["O", 0.6135, 0.6542, 0.7849], ["O", 0.4857, 0.9985, 0.9607], ["O", 0.1544, 0.8253, 0.6722], ["Sc", 0.9097, 0.8025, 0.8764], ["Sc", 0.3186, 0.4392, 0.9287], ["O", 0.5445, 0.3435, 0.7843], ["O", 0.593, 0.8487, 0.844], ["Sc", 0.3145, 0.827, 0.934], ["O", 0.0561, 0.8351, 0.8437], ["O", 0.6656, 0.3319, 0.9628], ["Ti", 0.1851, 0.6945, 0.7684], ["O", 0.3285, 0.4229, 0.789], ["O", 0.5157, 0.3367, 0.8405], ["O", 0.1917, 0.1573, 0.8474], ["O", 0.9054, 0.9625, 0.8496], ["Sc", 0.4959, 0.1727, 0.6921], ["O", 0.8965, 0.4518, 0.7258], ["Sc", 0.9696, 0.6453, 0.7004], ["O", 0.4449, 0.8626, 0.8952], ["O", 0.1881, 0.3427, 0.6694], ["O", 0.809, 0.6104, 0.906], ["Sc", 0.84, 0.7587, 0.7582]]}, "definitions": "The barrier for holes is the channel's valence edge less the insulator's, and that for electrons is the insulator's conduction edge less the channel's. By our own rule, the glass's valence edge passes over one filled level for every 20 anions, which in oxides usually puts it 0.2 to 0.7 eV under the highest, and with nitrogen can put it further. Its conduction edge passes over up to as many empty levels that are spread over fewer than ten atoms.", "run_times": ["r²SCAN and HSE06 on the channel's crystal (8 atoms): 8 s on 16 vCPUs (Intel Xeon).", "melt, quench and vibrations of the glass with PET-MAD, 6 runs (108 atoms): 1,281 to 2,616 s each on 4 vCPUs (AMD EPYC, Intel Xeon).", "r²SCAN relaxation of the glass in the DFT code, 6 runs (108 atoms): 129 to 663 s each on 16 vCPUs (AMD EPYC, Intel Xeon).", "levels of the glass in the DFT code, once with HSE06 and twice with dielectric-dependent PBE0, 6 runs (108 atoms): 391 to 522 s each on 16 vCPUs (AMD EPYC, Intel Xeon).", "melt and quench of the insulator on the channel with PET-MAD, 10 runs (280 atoms): 583 to 1,623 s each on 16 vCPUs (AMD EPYC, Intel Xeon).", "r²SCAN relaxation of the stack in the DFT code, 10 runs (376 atoms): 268 to 751 s each on 16 vCPUs (AMD EPYC, Intel Xeon)."]}